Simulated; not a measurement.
{"material": "amorphous In₅₅Zn₄₅ oxide", "nominal_atomic_percent": {"In": 24.18, "O": 56.04, "Zn": 19.78}, "how_its_cells_were_made": "The learned potential PET-MAD-S 1.6 cooled 6 melts of about 99 atoms (starting temperature 2900 to 3400 K) at 65 to 220 K/ps, with its pressure corrected to DFT's, to 45% of their starting temperature, and then to 300 K in a few ps. VASP, in r²SCAN+rVV10 without spin, then relaxed each glass's atoms and volume at 0 K. Springs kept the hot anions from pairing. So fast a quench leaves more disorder than a real glass has, and the composition may really crystallise or unmix.", "cell": "Number 3 of 6. One cell's values scatter about the glass's.", "atoms_in_the_cell": {"In": 24, "O": 56, "Zn": 20}, "structure": {"method": "A learned potential's quench, last relaxed in r²SCAN+rVV10 by our DFT code.", "cubic_cell_side_angstrom": 10.852, "positions_angstrom": {"In": [[0.4, 10.45, 1.99], [9.93, 6.02, 7.41], [1.81, 1.03, 6.16], [9.13, 8.04, 2.09], [5.87, 8.62, 1.97], [10.71, 9.5, 5.31], [6.49, 4.63, 5.21], [7.05, 9.7, 4.54], [3.03, 10.11, 4.0], [10.63, 8.3, 9.76], [1.85, 0.24, 9.32], [4.13, 7.18, 4.48], [3.76, 8.42, 9.68], [8.72, 1.68, 5.27], [1.86, 5.38, 9.18], [4.96, 1.72, 4.83], [7.91, 10.51, 7.6], [10.18, 2.69, 0.19], [5.21, 0.49, 10.11], [10.55, 2.47, 8.03], [0.93, 6.83, 4.07], [3.95, 2.95, 7.69], [7.42, 8.13, 9.68], [2.98, 4.07, 3.87]], "O": [[1.69, 9.18, 10.14], [9.43, 4.48, 1.05], [5.05, 3.62, 3.85], [2.06, 1.94, 8.09], [6.98, 10.3, 9.59], [1.02, 0.32, 4.22], [7.51, 4.98, 3.47], [10.77, 2.14, 6.0], [0.87, 3.88, 3.9], [3.78, 0.22, 5.83], [7.77, 7.86, 3.81], [9.22, 2.33, 3.39], [5.43, 2.2, 8.98], [8.95, 6.72, 9.17], [0.63, 4.51, 7.53], [1.15, 4.15, 10.73], [5.59, 7.19, 9.25], [5.8, 3.08, 6.45], [9.53, 3.65, 9.27], [2.93, 2.87, 5.72], [7.01, 4.37, 9.37], [6.38, 9.62, 6.56], [2.98, 6.67, 10.59], [3.89, 10.36, 8.77], [10.01, 6.12, 3.19], [1.91, 6.34, 2.27], [10.75, 7.26, 0.69], [8.33, 1.71, 0.45], [2.62, 5.77, 4.99], [8.35, 1.72, 7.37], [4.9, 6.74, 2.49], [1.04, 10.07, 7.02], [8.88, 10.42, 5.61], [3.85, 4.9, 8.49], [5.81, 1.59, 1.05], [10.69, 1.03, 9.6], [6.87, 1.06, 4.33], [7.38, 7.43, 0.89], [2.3, 9.58, 2.03], [9.14, 9.33, 8.78], [10.51, 7.37, 5.8], [2.25, 8.38, 4.93], [5.49, 6.32, 5.79], [8.49, 5.15, 6.13], [4.71, 9.52, 0.49], [9.8, 9.7, 0.7], [5.69, 4.56, 0.8], [3.6, 8.01, 7.52], [7.4, 10.0, 2.39], [0.82, 7.05, 8.36], [0.64, 1.66, 1.57], [3.08, 1.18, 10.79], [3.23, 3.85, 1.82], [10.65, 8.88, 3.31], [4.96, 9.09, 3.91], [3.8, 1.05, 3.14]], "Zn": [[3.62, 0.12, 1.45], [2.22, 2.7, 0.68], [0.33, 5.46, 1.32], [4.98, 3.03, 1.96], [3.61, 5.72, 1.35], [4.54, 9.73, 7.04], [6.81, 2.95, 10.75], [9.23, 4.26, 2.99], [5.36, 5.29, 9.87], [8.65, 5.11, 10.19], [7.06, 3.0, 8.02], [1.03, 3.97, 5.79], [8.69, 6.46, 4.68], [6.61, 5.76, 2.0], [8.88, 0.05, 10.35], [1.76, 8.18, 6.98], [1.8, 7.91, 1.07], [0.34, 2.09, 3.5], [7.44, 1.05, 2.16], [4.77, 6.47, 7.51]]}}, "density": {"method": "The volume that VASP's r²SCAN+rVV10 gave after the learned potential's quench.", "known_error": "It was 4% from the measured density (root mean square) in 45 oxide glasses and dense films.", "g_per_cm3": 6.44}, "thermal_conductivity": {"method": "Calculated by the harmonic theory of Allen and Feldman, in r²SCAN+rVV10 without spin, by our plane-wave PAW DFT code. That relaxed the cell's atoms again at its volume, to 0.003 eV/Å, and found its force constants by perturbation theory, at 500 eV and Γ. They were interpolated to 4×4×4 wavevectors, with the long-ranged forces of the Born charges. A mode's diffusivity sums its couplings to the others by the heat flux, and we gave that sum's delta function a Gaussian's standard deviation of 0.94 meV, which is four spacings of the lower half of the modes. The modes have Bose–Einstein statistics, and the structure is frozen at every temperature. Anharmonicity, the long free paths of sound waves, any electrons' heat and a film's interfaces are left out.", "known_error": "It usually reads low, and it failed its check on films. For about 55 bulk oxide glasses at room temperature, it gave a median 0.8 of the measured value, and 0.65 to 1.1 for eight in ten. About a quarter of those were measured as diffusivities, which we multiplied by our own heat capacities. For 19 oxide and nitride films the median was 0.8 too, but that range was 0.5 to 1.6, and it predicted the changes between one laboratory's films no better than assuming none. In–Zn and In–Ga–Zn oxides read 0.45 to 0.75, and no oxide of Hf or Zr could be checked. Other temperatures are nearly unchecked, and the cold values can be much lower still, as Si₃N₄'s was at 100 K.", "at_300_k_w_per_m_k": 0.818, "along_x_y_and_z_at_300_k_w_per_m_k": [0.775, 0.83, 0.85], "by_temperature_w_per_m_k": {"100 K": 0.473, "150 K": 0.615, "200 K": 0.711, "250 K": 0.775, "300 K": 0.818, "400 K": 0.869, "500 K": 0.896, "600 K": 0.912}}, "dielectric_response": {"method": "Perturbation theory in r²SCAN+rVV10 by our DFT code, on a shifted 2×2×2 mesh, with the ions' part from the harmonic modes at Γ. One soft mode can dominate that part in a cell.", "known_error": "These weren't themselves checked against measurements. In 356 oxide cells both constants were a median 2% above those of a method in VASP, whose static constant erred by about 25% against measured oxides. That one was 1.6 to 1.8 times too high for five of nine films with much La or Zr, and only 0.4 to 0.6 of the four highest measured constants, those of Nb₂O₅, SrTa₂O₆, LaLuO₃ and a bismuth borate.", "electronic_dielectric_constant": 4.61, "static_dielectric_constant": 17.5, "mean_born_charges_e": {"In": 3.22, "O": -2.15, "Zn": 2.15}}, "notes_on_the_results": {"remarks": ["2 of the 6 melts showed Bragg peaks at first, and ended amorphous only when cooled again, faster."]}, "run_times": ["r²SCAN+rVV10 relaxation, perturbation theory with a field and Allen–Feldman sums in our DFT code (100 atoms): 679 s on 16 vCPUs (AMD EPYC)."]}